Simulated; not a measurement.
{"formula": "NbPtGa", "space_group": "P-6m2", "property": "electric field gradients and quadrupole couplings", "method": {"name": "r²SCAN", "program": "dft", "known_error": "These runs use's own PAW data, which differ from the ground state's."}, "notes": ["The gradients are for atoms at rest. Vzz is the tensor's principal value of largest size. A coupling is the size of eQVzz/h, for the isotope's tabulated quadrupole moment Q (Stone, IAEA, INDC(NDS)-0833, 2021).", "Spin–orbit coupling is left out, which can move the gradients at and beside Pt. In our tests it moved some heavy elements' by next to nothing, and Bi's in Bi₂Se₃ by over half.", "We haven't compared a gradient at Pt with measurement, so the known error doesn't cover it."], "caution": "Some of these results are doubtful; see the notes after them.", "values": {"sites": {"Nb": {"Vzz_1e21_V_per_m2": -12.4, "asymmetry": 0.0, "isotope": "93Nb", "quadrupole_coupling_size_MHz": 95.7, "highest_NQR_line_MHz": 16.0}, "Pt": {"Vzz_1e21_V_per_m2": 14.2, "asymmetry": 0.0, "Vzz_axis": "along c"}, "Ga": {"Vzz_1e21_V_per_m2": 6.41, "asymmetry": 0.0, "isotope": "69Ga", "quadrupole_coupling_size_MHz": 26.5, "highest_NQR_line_MHz": 13.2}}}, "structure": {"cell": {"a": 4.379, "c": 2.844}, "sites": [["Nb", "1a", 0, 0, 0], ["Pt", "1d", "1/3", "2/3", 0.5], ["Ga", "1f", "2/3", "1/3", 0.5]], "relaxed_in": "r²SCAN", "starting_structure": "a calculated one from the Alexandria database"}, "ground_state": {"method": "r²SCAN", "program": "dft", "energy_above_hull_meV_per_atom": 87, "magnetic_order": "none"}, "notes_on_the_results": {"notes": ["By Löwdin's projections in the DFT code, Pt's d orbitals hold 8.85 electrons, and dxy + dx²−y² − (dxz + dyz)/2 − dz² is 0.00, with z along the axis of Vzz. These counts move charge from anions to cations, so they compare only between sites with like neighbours, and to about 0.03 electron. A positive imbalance makes Vzz more positive, but uneven p orbitals, which aren't counted, often outweigh it.", "The gradient at Pt is what is left of large parts that cancel.", "At Nb and Ga, a coarser mesh of k-points may change the gradient by up to a quarter, or by 0.04 × 10²¹ V/m² where it is small.", "The remaining notes are on the crystal's structure and ground state.", "The crystal lies 87 meV per atom above another structure of this formula, one from Alexandria in space group F-43m."]}, "run_times": {"this_property": ["r²SCAN single point with electric field gradients (3 atoms, 26,364 k-points): 81 s on 4 vCPUs (Intel Xeon).", "r²SCAN single point with electric field gradients on a coarser k-mesh as a check (3 atoms, 10,469 k-points): 16 s on 4 vCPUs (Intel Xeon).", "r²SCAN single point (3 atoms, 5,175 k-points): 17 s on 4 vCPUs (Intel Xeon).", "Together these used 7.6 vCPU-minutes."]}}